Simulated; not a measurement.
{"series": "The ions of Nb(NtBu)Clₙ, in the gas", "what_changes": "the number of Cl ligands, n", "about": "These values are gathered from the members' own records, and the series may have further members that aren't given here. A pair of members is compared in the methods that have both. The methods disagree on it if two put it in opposite orders, each by more than any stated margin, and it's otherwise too close to tell if one is within that margin. Signs are counted likewise. A percentage is null where the mean size is within the margin. Agreement between methods doesn't show that they're right.", "quantities": [{"quantity": "the vertical ionisation energy, in eV", "methods_and_checks": ["Single points in PySCF, in a triple-zeta basis with diffuse functions (quadruple zeta for CCSD(T)), on ωB97X-D3(BJ) structures, with a shared spin–orbit shift and, unless the value is vertical, zero-point energy. A member may never have been made. The check that follows covers only the members that are marked as within it. On 24 measured vertical ionisation energies of transition metals' compounds (d⁰ and d¹⁰ halides and oxides, metallocenes and two carbonyls), ωB97M-V is off by a mean of 0.22 eV (2.3%), which passes the limit of 5% that was set beforehand, as do its trends."], "members": [{"member": "Nb(NtBu)", "note": "In the reference determinant of B2GP-PLYP-D3(BJ), Nb(NtBu)⁺ at the neutral's structure is a mixture of spins (⟨S²⟩ is 2.21, against 2.00 for a pure triplet), which makes B2GP-PLYP-D3(BJ) less sure.", "ωB97M-V": 6.27, "PBE0-D3(BJ)": 6.48, "r²SCAN-D4": 6.48, "B2GP-PLYP-D3(BJ)": 6.43, "CCSD(T)": 6.46}, {"member": "Nb(NtBu)Cl", "ωB97M-V": 7.0, "PBE0-D3(BJ)": 7.01, "r²SCAN-D4": 6.97, "B2GP-PLYP-D3(BJ)": 6.94, "CCSD(T)": 6.95}, {"member": "Nb(NtBu)Cl2", "ωB97M-V": 8.05, "PBE0-D3(BJ)": 7.98, "r²SCAN-D4": 7.92, "B2GP-PLYP-D3(BJ)": 7.86}, {"member": "Nb(NtBu)Cl3", "ωB97M-V": 9.92, "PBE0-D3(BJ)": 9.65, "r²SCAN-D4": 9.43, "B2GP-PLYP-D3(BJ)": 10.12}], "agreement": {"margin": 0.05, "all methods": {"on_each_member's_sign": {"agree": 4, "disagree": 0}, "on_each_pair's_order": {"agree": 6, "disagree": 0}}, "PBE0-D3(BJ) against ωB97M-V": {"on_each_member's_sign": {"agree": 4, "disagree": 0}, "on_each_pair's_order": {"agree": 6, "disagree": 0}, "mean_difference": -0.03, "mean_absolute_difference_as_percent_of_the_mean_size": 1.8, "mean_absolute_difference_in_changes_between_members_as_percent_of_their_mean_size": 12.7}, "r²SCAN-D4 against ωB97M-V": {"on_each_member's_sign": {"agree": 4, "disagree": 0}, "on_each_pair's_order": {"agree": 6, "disagree": 0}, "mean_difference": -0.11, "mean_absolute_difference_as_percent_of_the_mean_size": 2.8, "mean_absolute_difference_in_changes_between_members_as_percent_of_their_mean_size": 18.3}, "B2GP-PLYP-D3(BJ) against ωB97M-V": {"on_each_member's_sign": {"agree": 4, "disagree": 0}, "on_each_pair's_order": {"agree": 6, "disagree": 0}, "mean_difference": 0.0275, "mean_absolute_difference_as_percent_of_the_mean_size": 2.0, "mean_absolute_difference_in_changes_between_members_as_percent_of_their_mean_size": 11.6}, "CCSD(T) against ωB97M-V": {"on_each_member's_sign": {"agree": 2, "disagree": 0}, "on_each_pair's_order": {"agree": 1, "disagree": 0}, "mean_difference": 0.07, "mean_absolute_difference_as_percent_of_the_mean_size": 1.8, "mean_absolute_difference_in_changes_between_members_as_percent_of_their_mean_size": 32.9}}}, {"quantity": "the adiabatic ionisation energy, in eV", "methods_and_checks": ["Single points in PySCF, in a triple-zeta basis with diffuse functions (quadruple zeta for CCSD(T)), on ωB97X-D3(BJ) structures, with a shared spin–orbit shift and, unless the value is vertical, zero-point energy. A member may never have been made. Each ion has the lowest form that any start reached. Other isomers weren't searched for, and may lie lower. The check that follows covers only the members that are marked as within it. On 23 measured adiabatic ionisation energies of transition metals' compounds (small oxides, carbonyls, Cp compounds and three monofluorides), ωB97M-V is off by a mean of 0.22 eV (2.9%), which passes the limit of 5% that was set beforehand, as do its trends."], "members": [{"member": "Nb(NtBu)", "ωB97M-V": 6.26, "PBE0-D3(BJ)": 6.48, "r²SCAN-D4": 6.47, "B2GP-PLYP-D3(BJ)": 6.39, "CCSD(T)": 6.47}, {"member": "Nb(NtBu)Cl", "ωB97M-V": 6.82, "PBE0-D3(BJ)": 6.8, "r²SCAN-D4": 6.78, "B2GP-PLYP-D3(BJ)": 6.69, "CCSD(T)": 6.77}, {"member": "Nb(NtBu)Cl2", "ωB97M-V": 7.66, "PBE0-D3(BJ)": 7.54, "r²SCAN-D4": 7.48, "B2GP-PLYP-D3(BJ)": 7.42}, {"member": "Nb(NtBu)Cl3", "ωB97M-V": 9.38, "PBE0-D3(BJ)": 9.14, "r²SCAN-D4": 8.96, "B2GP-PLYP-D3(BJ)": 9.53}], "agreement": {"margin": 0.05, "all methods": {"on_each_member's_sign": {"agree": 4, "disagree": 0}, "on_each_pair's_order": {"agree": 6, "disagree": 0}}, "PBE0-D3(BJ) against ωB97M-V": {"on_each_member's_sign": {"agree": 4, "disagree": 0}, "on_each_pair's_order": {"agree": 6, "disagree": 0}, "mean_difference": -0.04, "mean_absolute_difference_as_percent_of_the_mean_size": 2.0, "mean_absolute_difference_in_changes_between_members_as_percent_of_their_mean_size": 14.5}, "r²SCAN-D4 against ωB97M-V": {"on_each_member's_sign": {"agree": 4, "disagree": 0}, "on_each_pair's_order": {"agree": 6, "disagree": 0}, "mean_difference": -0.107, "mean_absolute_difference_as_percent_of_the_mean_size": 2.8, "mean_absolute_difference_in_changes_between_members_as_percent_of_their_mean_size": 19.9}, "B2GP-PLYP-D3(BJ) against ωB97M-V": {"on_each_member's_sign": {"agree": 4, "disagree": 0}, "on_each_pair's_order": {"agree": 6, "disagree": 0}, "mean_difference": -0.0225, "mean_absolute_difference_as_percent_of_the_mean_size": 2.2, "mean_absolute_difference_in_changes_between_members_as_percent_of_their_mean_size": 14.0}, "CCSD(T) against ωB97M-V": {"on_each_member's_sign": {"agree": 2, "disagree": 0}, "on_each_pair's_order": {"agree": 1, "disagree": 0}, "mean_difference": 0.08, "mean_absolute_difference_as_percent_of_the_mean_size": 2.0, "mean_absolute_difference_in_changes_between_members_as_percent_of_their_mean_size": 46.4}}}, {"quantity": "the adiabatic electron affinity, in eV", "methods_and_checks": ["Single points in PySCF, in a triple-zeta basis with diffuse functions (quadruple zeta for CCSD(T)), on ωB97X-D3(BJ) structures, with a shared spin–orbit shift and, unless the value is vertical, zero-point energy. A member may never have been made. Each ion has the lowest form that any start reached. Other isomers weren't searched for, and may lie lower. The check that follows covers only the members that are marked as within it. On 36 measured adiabatic electron affinities of transition metals' compounds (mostly oxides and carbonyls, with only two halides), ωB97M-V is off by a mean of 0.20 eV (9.8%), which passes the limit of 12% that was set beforehand, as do its trends."], "members": [{"member": "Nb(NtBu)", "note": "In the reference determinant of CCSD(T), Nb(NtBu)⁻ is a mixture of spins (⟨S²⟩ is 2.29, against 2.00 for a pure triplet), which makes CCSD(T) and B2GP-PLYP-D3(BJ) less sure.", "ωB97M-V": 0.93, "PBE0-D3(BJ)": 0.71, "r²SCAN-D4": 0.69, "B2GP-PLYP-D3(BJ)": 0.77, "CCSD(T)": 1.05}, {"member": "Nb(NtBu)Cl", "note": "The doublet of Nb(NtBu)Cl⁻ lies too close to its quartet to be sure of its spin.", "ωB97M-V": 1.41, "PBE0-D3(BJ)": 1.44, "r²SCAN-D4": 1.42, "B2GP-PLYP-D3(BJ)": 1.31, "CCSD(T)": 1.46}, {"member": "Nb(NtBu)Cl2", "note": "The singlet of Nb(NtBu)Cl2⁻ lies too close to its triplet to be sure of its spin.", "ωB97M-V": 1.7, "PBE0-D3(BJ)": 1.64, "r²SCAN-D4": 1.57, "B2GP-PLYP-D3(BJ)": 1.48}, {"member": "Nb(NtBu)Cl3", "ωB97M-V": 1.78, "PBE0-D3(BJ)": 1.6, "r²SCAN-D4": 1.5, "B2GP-PLYP-D3(BJ)": 1.45}], "agreement": {"margin": 0.05, "all methods": {"on_each_member's_sign": {"agree": 4, "disagree": 0}, "on_each_pair's_order": {"agree": 5, "disagree": 1}}, "PBE0-D3(BJ) against ωB97M-V": {"on_each_member's_sign": {"agree": 4, "disagree": 0}, "on_each_pair's_order": {"agree": 5, "disagree": 0, "too_close_to_tell": 1}, "mean_difference": -0.108, "mean_absolute_difference_as_percent_of_the_mean_size": 8.4, "mean_absolute_difference_in_changes_between_members_as_percent_of_their_mean_size": 30.6}, "r²SCAN-D4 against ωB97M-V": {"on_each_member's_sign": {"agree": 4, "disagree": 0}, "on_each_pair's_order": {"agree": 5, "disagree": 1}, "mean_difference": -0.16, "mean_absolute_difference_as_percent_of_the_mean_size": 11.3, "mean_absolute_difference_in_changes_between_members_as_percent_of_their_mean_size": 34.5}, "B2GP-PLYP-D3(BJ) against ωB97M-V": {"on_each_member's_sign": {"agree": 4, "disagree": 0}, "on_each_pair's_order": {"agree": 5, "disagree": 0, "too_close_to_tell": 1}, "mean_difference": -0.202, "mean_absolute_difference_as_percent_of_the_mean_size": 13.9, "mean_absolute_difference_in_changes_between_members_as_percent_of_their_mean_size": 26.4}, "CCSD(T) against ωB97M-V": {"on_each_member's_sign": {"agree": 2, "disagree": 0}, "on_each_pair's_order": {"agree": 1, "disagree": 0}, "mean_difference": 0.085, "mean_absolute_difference_as_percent_of_the_mean_size": 7.3, "mean_absolute_difference_in_changes_between_members_as_percent_of_their_mean_size": 14.6}}}, {"quantity": "the peak of the total cross section for ionisation by electrons, in Å²", "methods_and_checks": ["The binary-encounter-Bethe (BEB) model, on PySCF's Hartree–Fock orbitals with its threshold moved to DFT's ionisation energy, or on G₀W₀'s levels from ωB97X-D3(BJ). Both have core potentials beyond Ne. On 1 measured peak cross section of a transition metal's compound, BEB on Hartree–Fock's levels is off by 0.30 Å² (2.0%), but that is too few to judge."], "members": [{"member": "Nb(NtBu)", "BEB on Hartree–Fock's levels": 19.1, "BEB on G₀W₀'s levels": 22.1}, {"member": "Nb(NtBu)Cl", "BEB on Hartree–Fock's levels": 20.8, "BEB on G₀W₀'s levels": 23.7}, {"member": "Nb(NtBu)Cl2", "BEB on Hartree–Fock's levels": 22.2, "BEB on G₀W₀'s levels": 25.4}, {"member": "Nb(NtBu)Cl3", "BEB on Hartree–Fock's levels": 24.6, "BEB on G₀W₀'s levels": 28.0}], "agreement": {"BEB on G₀W₀'s levels against BEB on Hartree–Fock's levels": {"on_each_member's_sign": {"agree": 4, "disagree": 0}, "on_each_pair's_order": {"agree": 6, "disagree": 0}, "mean_difference": 3.12, "mean_absolute_difference_as_percent_of_the_mean_size": 14.4, "mean_absolute_difference_in_changes_between_members_as_percent_of_their_mean_size": 9.5}}}, {"quantity": "the mean static electronic polarisability, in Å³", "methods_and_checks": ["ωB97M-V without its VV10 term, in PySCF, with all electrons in x2c-TZVPPall and diffuse functions. The polarisability is the electronic part alone, from the dipole in small static fields. The check that follows covers only the members that are marked as within it. On 16 measured polarisabilities (of hydrides, halides, three metallocenes and OsO4), ωB97M-V is off by a mean of 0.31 Å³ (3.6%), which passes the limit of 6% that was set beforehand, as do its trends."], "members": [{"member": "Nb(NtBu)", "ωB97M-V": 24.1}, {"member": "Nb(NtBu)Cl", "ωB97M-V": 20.2}, {"member": "Nb(NtBu)Cl2", "ωB97M-V": 19.6}, {"member": "Nb(NtBu)Cl3", "ωB97M-V": 21.3}]}]}